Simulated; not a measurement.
{"formula": "NaGa2Br3", "space_group": "I4/mmm", "property": "orbital make-up of the electronic states", "method": {"name": "r²SCAN+rVV10, with Löwdin's projections of the states", "program": "our DFT code", "known_error": "In our tests on 61 crystals, our DFT code and VASP agreed within 0.05 eV on a centre and 1 point on a share nine times in ten, but another choice of orbitals often changes a share by 10 to 60% of itself, and typically moves a centre by 0.1 eV, or by 0.3 for an early metal's d and 0.7 for a metal's p."}, "notes": ["Our DFT code projects the states on free atoms' orbitals, made orthogonal by Löwdin's method, and our own script averages over energy, so counts and shares are approximate.", "A shell's centre is the mean energy of the middle 80% of its filled states, over all its element's atoms, and its marks are the means around their 10% and 90% points. Its count includes its share of the bonds, so a formally empty shell has one too.", "Energies are from the valence-band top, and states are counted down to −17 eV. A shell may have gaps between its marks, so its centre is a mean and needn't be a level. Weight in a distant band can pull a mark far out, and the centre too.", "The shares of the highest filled and the lowest empty state are means over any states that are degenerate with them. Those within 0.3 eV can differ, since a flatter band nearby can outweigh that state.", "The rest of the states lies in shells that aren't named, such as most elements' outer s, or in no orbital, as between the atoms. Most metals' empty p shells aren't projected on, so their neighbours' counts and shares take in part of that weight.", "These states are calculated without spin–orbit coupling, which would split Br 4p.", "The remaining notes are on the crystal's structure and ground state.", "The gap of a halide in r²SCAN+rVV10 is typically 25 to 35% too narrow, by our tests."], "values": {"filled_shells": {"Ga 4s": {"electrons_per_atom": 1.9, "centre_eV": -3.63, "lower_mark_eV": -5.8, "upper_mark_eV": -0.7}, "Ga 4p": {"electrons_per_atom": 1.0, "centre_eV": null, "lower_mark_eV": null, "upper_mark_eV": -1.7}, "Br 4p": {"electrons_per_atom": 5.4, "centre_eV": -3.05, "lower_mark_eV": -4.7, "upper_mark_eV": -1.7}}, "shares_within_0.3_eV_of_the_valence_band_top_percent": {"Br 4p": 47, "Ga 4s": 44, "Ga 4p": 7, "the rest": 2}, "shares_within_0.3_eV_of_the_conduction_band_bottom_percent": {"Ga 4p": 81, "Br 4p": 4, "Ga 4s": 1, "the rest": 14}, "shares_of_the_highest_filled_state_percent": {"Br 4p": 49, "Ga 4s": 46, "Ga 4p": 4, "the rest": 1}, "shares_of_the_lowest_empty_state_percent": {"Ga 4p": 83, "Br 4p": 1, "the rest": 15}}, "structure": {"cell": {"a": 4.32, "c": 18.42}, "sites": [["Na", "2a", 0, 0, 0], ["Ga", "4e", 0, 0, 0.3361], ["Br", "2b", 0, 0, 0.5], ["Br", "4e", 0, 0, 0.1559]], "relaxed_in": "r²SCAN+rVV10", "starting_structure": "a calculated one from the Alexandria database"}, "ground_state": {"method": "r²SCAN+rVV10", "program": "our DFT code", "energy_above_hull_meV_per_atom": 147, "magnetic_order": "none"}, "notes_on_the_results": {"notes": ["Part of Ga 4p lies far down, among the s bands, which pull its lower mark down to −15.2 eV, and can pull its centre too, which comes out at −4.91 eV, so neither is given as a value."]}, "run_times": {"this_property": ["Our DFT code, r²SCAN+rVV10 single point with density of states (6 atoms, 6×6×6 k-mesh, 13×13×13 k-mesh for the density of states): 9 s on 16 vCPUs (Intel Xeon)."]}}